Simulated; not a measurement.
{"formula": "KLa2PtO5", "space_group": "P4/mbm", "property": "electric field gradients and quadrupole couplings", "method": {"name": "r²SCAN", "program": "dft", "known_error": "In our tests on 74 crystals, none a known magnet or with a U, 83 quadrupole couplings lay typically 10% from the measured ones, but small ones can be far off, and in four salts with nearly degenerate d orbitals Fe's Mössbauer splittings were mostly 1.6 to 3 times too large."}, "notes": ["The gradients are for atoms at rest. Vzz is the tensor's principal value of largest size. A coupling is the size of eQVzz/h, for the isotope's tabulated quadrupole moment Q (Stone, IAEA, INDC(NDS)-0833, 2021). A site's number counts its element's sites in the structure's order.", "Spin–orbit coupling is left out, which can move the gradients at and beside Pt. In our tests it moved some heavy elements' by next to nothing, and Bi's in Bi₂Se₃ by over half.", "The gradients are those of the magnetic state, whose order, uneven filling of the orbitals or slight distortion can give a site a gradient or an asymmetry that the structure's symmetry forbids. Where it makes a site's atoms differ, the largest is given. An NQR line leaves out the hyperfine field of that order, which would split it.", "The remaining notes are on the crystal's structure and ground state.", "The ground state's band edges weren't searched for again with spin–orbit coupling, so its gap with that may be too wide. The ground state's two gaps alone don't show whether spin–orbit coupling has inverted the bands.", "The magnetic orders were compared without spin–orbit coupling, which is strong on Pt, and can change which is lowest.", "r²SCAN can choose the wrong magnetic order, or give one to a crystal that really has none."], "caution": "The crystal's structure or ground state is in some doubt; see the notes after the results.", "values": {"sites": {"K": {"Vzz_1e21_V_per_m2": -2.07, "asymmetry": 0.0, "isotope": "39K", "quadrupole_coupling_size_MHz": 3.02, "highest_NQR_line_MHz": 1.51}, "La": {"Vzz_1e21_V_per_m2": 11.8, "asymmetry": 0.28, "Vzz_axis": "along c", "isotope": "139La", "quadrupole_coupling_size_MHz": 58.7, "highest_NQR_line_MHz": 12.5}, "Pt": {"Vzz_1e21_V_per_m2": null}, "O1": {"Vzz_1e21_V_per_m2": -0.59, "asymmetry": 0.0, "isotope": "17O", "quadrupole_coupling_size_MHz": 0.362, "highest_NQR_line_MHz": 0.109}, "O2": {"Vzz_1e21_V_per_m2": 7.85, "asymmetry": 0.57, "isotope": "17O", "quadrupole_coupling_size_MHz": 4.86, "highest_NQR_line_MHz": 1.38}}}, "structure": {"cell": {"a": 6.983, "c": 5.83}, "sites": [["K", "2a", 0, 0, 0], ["La", "4h", 0.1812, 0.6812, 0.5], ["Pt", "2d", 0, 0.5, 0], ["O", "2b", 0, 0, 0.5], ["O", "8k", 0.3667, 0.8667, 0.2473]], "relaxed_in": "r²SCAN", "starting_structure": "a calculated one from the Alexandria database"}, "ground_state": {"method": "r²SCAN", "program": "dft", "energy_above_hull_meV_per_atom": 28, "magnetic_order": "antiferromagnetic"}, "notes_on_the_results": {"notes": ["In 10²¹ V/m², Vzz comes out as −16.3 (asymmetry 0.51) at Pt. That isn't given as a value, since it's what is left of large parts that cancel, on which our codes have disagreed.", "The remaining notes are on the crystal's structure and ground state.", "Without a U, the gap in r²SCAN of a compound with moments on an open d shell can be several times too narrow.", "Spin–orbit coupling takes the ground state's largest spin moment from 0.39 to 0.20 μB."]}, "run_times": {"this_property": ["r²SCAN single point with electric field gradients (36 atoms, 150 k-points, spin-polarised): 42 s on 16 vCPUs (Intel Xeon)."]}}